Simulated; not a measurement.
{"material": "amorphous SiO₂/largely crystalline HfO₂ with an oxide layer of 50% Sn and 50% Ti, at 10.9×10¹⁴ cations/cm²", "family": "thinner and thicker dipole layers between amorphous silica and largely crystalline hafnia", "design": {"dopant": "Ti", "codopant": "Sn", "share": 50, "cations": 12}, "added_cations_1e14_per_cm2": {"Sn": 5.44, "Ti": 5.44}, "method": "Learned potentials made this structure. NEP89 quenched the two films, and PET-MAD relaxed them, and then, with every mass set to 25 u, melted the middle of the stack at 5000 K, held it at 3200 K for 4.5 ps, cooled it to 1400 K in 9 ps and then to 100 K, and relaxed it. r²SCAN at 500 eV (PAW, Γ point, dipole correction) then relaxed it for up to 12 steps, towards 0.12 eV/Å. Atoms tagged 0 stayed where the potentials put them, and those tagged 2 moved as one body. The undoped stacks' and crystalline oxides' values were calculated beforehand in the DFT code, with the same PAW files. A threshold shift is the vacuum step of a blank, which is the same stack with a layer of HfO₂, less this stack's. The blank's layer has as many cations as this one. What HSE06 adds to the blank is taken from a blank with eight. No cell was tested for whether bonds still join the silica to the hafnia.", "check_against_measurements": "At this dose the method failed its check. With La, Al and Y, mean shifts from the blank were 0.37 V off, where predicting no shift gives 0.29, though the three came out in the measured order. From the stack with no layer, which wasn't the check's zero, they were 0.20 V off. The measured values were interpolated or scaled from other doses, and the other elements and quantities are unchecked at this one. No measured shift was compared for Sn. Measured with Ti alone, in other stacks: about +0.25 V for 1 nm of its oxide (Maeng et al., Applied Physics Letters 96, 082905, 2010).", "limits": "There is no silicon channel, gate metal or fixed charge, and the layer was put at the interface by hand. The potentials have no explicit long-range electrostatics. PET-MAD's energies favour large dipoles more than r²SCAN's do, so it probably exaggerates differences between layers. The slab's free faces can set its gap. The melt's height is fixed by an assumed volume for each oxide, which the added thickness mostly repeats.", "note": "This is one small glass. Its step scatters from glass to glass by 0.6 to 1.2 V, depending on the layer, so only the mean of many is a prediction. A state's shares are as the DFT code divides it among the atoms, and another division would give other shares.", "zero_of_the_shifts": "The blank only adds HfO₂ to HfO₂, which should shift nothing, yet its vacuum step lies 0.41 ± 0.05 V from that of the stack with no layer, for an unknown cause. So the zero of these shifts is unsure by about that much, and those from the blank were mostly more negative than the measured ones. This layer's mean shift is negative from the blank and positive from the stack with no layer, so the calculation doesn't show which way it moves a threshold.", "threshold_shift_of_all_cells_V": {"mean": -0.137, "standard_error": 0.065, "cells": 120, "mean_from_the_stack_with_no_layer": 0.294}, "r2SCAN": {"vacuum_step_hafnia_less_silica_eV": -1.927, "slab_gap_eV": 2.813, "highest_filled_state_shares": {"O": 0.96, "Si": 0.02, "Hf": 0.0, "Sn": 0.02, "Ti": 0.0}, "lowest_empty_state_shares": {"O": 0.23, "Si": 0.0, "Hf": 0.03, "Sn": 0.05, "Ti": 0.69}, "threshold_shift_V": -0.352, "largest_force_left_eV_per_angstrom": 0.106, "dopants": {"Sn": {"effective_coordination_number": 5.09, "oxygen_bond_angstrom": 2.03, "share_of_its_oxygens_on_Si": 0.3, "share_of_its_oxygens_on_Hf": 0.48}, "Ti": {"effective_coordination_number": 4.52, "oxygen_bond_angstrom": 1.89, "share_of_its_oxygens_on_Si": 0.26, "share_of_its_oxygens_on_Hf": 0.56}}, "Si_O_Si_bridges": 42, "oxygens_on_one_Si": 12, "O_O_bonds": 0}, "structure_from_the_learned_potentials": {"cell_angstrom": [10.5, 10.5, 31.0], "elements": "O O O Si O O Si O O Si Si Si O O Si Si O Si O Si O Si Si Si O O Si O Si O O O Si Si O O Si O O Si O O Si O O O O O O O O O O Si O Si Si O O Si O O O O O O O O Si O O O O Hf Hf O O O O O O O O Hf Hf O O Hf O O O Hf O O O O Hf Hf O O O O Hf O Hf O O O Hf O Hf Hf O O O O O Hf Hf Hf O O O Hf Hf O O Hf O Hf O O O Hf O Hf O O O O Hf O Hf O Sn O O Sn O O O O Ti O O O Ti O Ti O O O O O Sn O O O Sn O O Ti O O Sn Sn Ti O O Ti", "tags": "011011110011110001000010000011011101011110111101000011001110011110001010212112212221211212111111112222111222212212111221122122111222221121122211111111111111111111111111111111111111", "positions_angstrom": [[9.99, 1.163, 5.616], [7.433, 1.025, 11.307], [2.212, 10.298, 19.823], [6.334, 0.602, 7.406], [10.338, 8.194, 9.579], [10.111, 4.573, 19.471], [9.745, 2.358, 15.809], [0.648, 9.873, 11.394], [8.33, 4.993, 8.109], [7.31, 4.896, 9.373], [0.086, 1.755, 9.499], [4.338, 8.661, 10.082], [8.43, 9.227, 10.865], [0.001, 2.874, 10.65], [10.016, 8.405, 7.997], [2.273, 7.023, 7.226], [2.165, 5.665, 6.328], [0.305, 7.745, 13.898], [5.89, 4.426, 8.692], [10.462, 2.546, 6.405], [2.137, 4.033, 8.398], [7.879, 7.685, 6.183], [0.776, 4.635, 14.271], [8.198, 4.75, 6.492], [9.816, 9.944, 7.496], [5.176, 10.099, 6.854], [4.969, 8.501, 7.076], [7.59, 0.715, 6.388], [6.773, 2.495, 11.26], [9.175, 4.872, 11.933], [8.616, 7.689, 7.62], [3.582, 2.692, 13.408], [0.074, 4.307, 11.4], [9.986, 8.767, 11.067], [2.608, 6.528, 8.751], [7.535, 3.397, 10.134], [9.007, 10.452, 6.171], [5.288, 5.165, 12.475], [7.177, 5.926, 10.582], [7.968, 0.103, 10.109], [5.198, 2.077, 11.051], [3.49, 7.952, 6.632], [4.085, 5.993, 11.771], [10.129, 7.835, 12.409], [9.356, 0.759, 9.67], [2.944, 0.133, 15.745], [8.546, 9.016, 5.419], [1.016, 4.206, 12.718], [6.987, 0.029, 8.771], [0.841, 7.789, 7.276], [8.214, 6.169, 5.649], [1.482, 3.083, 6.045], [4.41, 7.424, 11.121], [4.638, 0.669, 11.671], [6.249, 7.796, 6.338], [5.566, 3.624, 7.294], [2.201, 5.189, 9.556], [3.2, 6.218, 13.168], [1.503, 0.978, 9.561], [2.477, 4.132, 6.813], [10.492, 2.224, 7.988], [7.02, 3.287, 12.658], [5.132, 9.913, 10.738], [2.796, 9.176, 9.893], [2.158, 4.507, 15.083], [5.664, 2.043, 7.606], [4.088, 3.887, 6.665], [4.992, 8.235, 8.665], [1.988, 10.385, 10.634], [6.736, 4.058, 6.245], [0.769, 5.296, 10.298], [9.41, 3.754, 6.062], [3.539, 0.418, 23.567], [6.283, 9.296, 20.25], [2.126, 5.675, 24.052], [2.513, 4.03, 19.837], [2.39, 9.065, 21.984], [8.747, 2.176, 25.531], [8.749, 9.172, 25.533], [2.436, 2.133, 21.961], [1.011, 0.425, 23.766], [6.262, 3.926, 23.767], [0.689, 9.176, 25.578], [6.792, 5.928, 15.887], [10.043, 0.424, 25.159], [10.11, 9.553, 20.907], [5.831, 2.321, 18.166], [2.127, 9.175, 24.052], [4.882, 5.702, 21.614], [8.748, 5.676, 25.534], [0.313, 1.174, 15.695], [9.043, 3.944, 21.374], [8.71, 6.103, 17.394], [0.076, 7.326, 19.896], [10.187, 5.644, 21.748], [7.733, 7.457, 19.83], [6.23, 5.769, 20.129], [8.973, 0.614, 21.505], [8.79, 7.419, 23.574], [3.497, 9.172, 25.525], [8.791, 0.42, 23.576], [0.689, 2.176, 25.58], [3.891, 6.909, 18.005], [4.864, 2.084, 21.548], [3.705, 7.497, 21.484], [6.263, 0.427, 23.766], [3.538, 3.922, 23.569], [1.01, 3.925, 23.764], [4.79, 7.425, 25.154], [2.383, 5.692, 21.922], [7.379, 9.176, 24.059], [2.125, 2.176, 24.051], [7.676, 9.089, 21.886], [5.937, 2.175, 25.58], [7.641, 5.767, 21.755], [5.073, 3.969, 19.859], [4.843, 8.574, 14.995], [4.79, 0.424, 25.152], [10.043, 3.924, 25.158], [3.47, 0.359, 21.443], [2.962, 1.753, 17.97], [1.012, 7.424, 23.766], [6.264, 7.426, 23.768], [3.67, 3.822, 21.498], [4.79, 3.924, 25.153], [5.937, 5.674, 25.581], [2.62, 7.046, 19.638], [3.928, 3.45, 18.184], [7.475, 5.75, 14.062], [7.377, 2.176, 24.058], [3.496, 2.173, 25.522], [3.498, 5.676, 25.523], [0.69, 5.674, 25.578], [10.043, 7.424, 25.158], [7.562, 2.366, 21.886], [9.06, 7.405, 21.438], [3.54, 7.42, 23.567], [5.808, 6.09, 18.006], [7.665, 3.975, 19.687], [8.788, 3.923, 23.576], [7.378, 5.676, 24.06], [5.937, 9.177, 25.58], [6.27, 2.141, 20.162], [10.031, 2.228, 21.223], [6.623, 2.32, 16.346], [4.8, 0.312, 19.716], [10.136, 3.656, 14.91], [4.114, 1.258, 14.645], [4.886, 9.247, 21.725], [6.77, 9.338, 18.166], [3.265, 5.11, 17.558], [0.265, 6.196, 14.343], [7.398, 5.07, 12.368], [5.712, 0.533, 15.914], [1.849, 8.421, 14.067], [7.161, 7.929, 16.157], [0.604, 9.053, 19.382], [4.862, 5.898, 15.258], [3.161, 0.008, 18.234], [1.602, 9.518, 17.656], [7.515, 0.522, 20.102], [2.798, 7.351, 16.335], [9.732, 9.232, 18.211], [3.317, 5.029, 10.718], [3.956, 4.427, 14.208], [10.107, 8.723, 15.04], [5.102, 0.383, 13.195], [4.759, 3.018, 15.787], [8.256, 7.997, 17.887], [5.109, 7.554, 19.894], [4.315, 9.032, 17.636], [8.833, 4.368, 18.123], [8.266, 1.755, 15.467], [7.341, 4.153, 16.715], [1.095, 9.872, 15.71], [1.202, 5.595, 20.247], [3.461, 7.466, 14.73], [3.001, 0.596, 11.67], [9.619, 2.952, 17.355], [5.736, 9.279, 16.471]]}, "structure_after_r2SCAN": {"cell_angstrom": [10.5, 10.5, 31.0], "elements": "O O O Si O O Si O O Si Si Si O O Si Si O Si O Si O Si Si Si O O Si O Si O O O Si Si O O Si O O Si O O Si O O O O O O O O O O Si O Si Si O O Si O O O O O O O O Si O O O O Hf Hf O O O O O O O O Hf Hf O O Hf O O O Hf O O O O Hf Hf O O O O Hf O Hf O O O Hf O Hf Hf O O O O O Hf Hf Hf O O O Hf Hf O O Hf O Hf O O O Hf O Hf O O O O Hf O Hf O Sn O O Sn O O O O Ti O O O Ti O Ti O O O O O Sn O O O Sn O O Ti O O Sn Sn Ti O O Ti", "tags": "011011110011110001000010000011011101011110111101000011001110011110001010212112212221211212111111112222111222212212111221122122111222221121122211111111111111111111111111111111111111", "positions_angstrom": [[9.99, 1.163, 5.616], [7.391, 1.034, 11.308], [2.338, 10.611, 19.443], [6.334, 0.602, 7.406], [10.321, 8.204, 9.581], [10.297, 4.816, 19.055], [9.854, 2.35, 15.674], [0.615, 9.872, 11.413], [8.33, 4.993, 8.109], [7.31, 4.896, 9.373], [0.11, 1.7, 9.47], [4.345, 8.669, 10.065], [8.408, 9.251, 10.872], [0.154, 2.805, 10.64], [10.016, 8.405, 7.997], [2.273, 7.023, 7.226], [2.165, 5.665, 6.328], [0.345, 7.74, 13.822], [5.89, 4.426, 8.692], [10.462, 2.546, 6.405], [2.137, 4.033, 8.398], [7.879, 7.685, 6.183], [0.917, 4.643, 14.203], [8.198, 4.75, 6.492], [9.816, 9.944, 7.496], [5.176, 10.099, 6.854], [4.969, 8.501, 7.076], [7.59, 0.715, 6.388], [6.729, 2.499, 11.313], [9.25, 4.744, 11.915], [8.616, 7.689, 7.62], [3.589, 2.803, 13.255], [0.165, 4.242, 11.375], [9.953, 8.77, 11.059], [2.608, 6.528, 8.751], [7.509, 3.471, 10.251], [9.007, 10.452, 6.171], [5.316, 5.147, 12.386], [7.249, 5.976, 10.546], [7.944, 0.12, 10.11], [5.172, 2.135, 10.965], [3.49, 7.952, 6.632], [4.15, 6.006, 11.659], [10.093, 7.809, 12.378], [9.321, 0.799, 9.687], [3.021, 0.242, 15.58], [8.546, 9.016, 5.419], [1.135, 4.178, 12.668], [6.987, 0.029, 8.771], [0.841, 7.789, 7.276], [8.214, 6.169, 5.649], [1.482, 3.083, 6.045], [4.549, 7.441, 11.088], [4.588, 0.729, 11.559], [6.249, 7.796, 6.338], [5.566, 3.624, 7.294], [2.215, 5.185, 9.536], [3.222, 6.291, 13.014], [1.465, 0.818, 9.451], [2.477, 4.132, 6.813], [10.492, 2.224, 7.988], [6.973, 3.257, 12.731], [5.094, 9.975, 10.647], [2.766, 9.073, 9.971], [2.299, 4.52, 15.008], [5.664, 2.043, 7.606], [4.088, 3.887, 6.665], [4.992, 8.235, 8.665], [1.952, 10.327, 10.614], [6.736, 4.058, 6.245], [0.8, 5.29, 10.3], [9.41, 3.754, 6.062], [3.644, 0.68, 23.171], [6.424, 9.547, 19.856], [2.231, 5.936, 23.656], [2.644, 4.263, 19.469], [2.496, 9.315, 21.572], [8.852, 2.438, 25.136], [8.854, 9.434, 25.137], [2.554, 2.394, 21.569], [1.116, 0.687, 23.371], [6.367, 4.188, 23.371], [0.794, 9.437, 25.183], [6.917, 6.137, 15.638], [10.148, 0.686, 24.763], [10.22, 9.759, 20.628], [6.001, 2.584, 17.82], [2.232, 9.436, 23.656], [5.004, 5.959, 21.241], [8.853, 5.938, 25.138], [0.412, 1.163, 15.502], [9.181, 4.199, 21.005], [8.823, 6.301, 17.054], [0.255, 7.582, 19.549], [10.311, 5.891, 21.351], [7.927, 7.687, 19.438], [6.39, 6.009, 19.784], [9.097, 0.869, 21.118], [8.895, 7.681, 23.178], [3.602, 9.434, 25.129], [8.896, 0.682, 23.18], [0.793, 2.437, 25.184], [4.062, 7.153, 17.684], [4.985, 2.33, 21.178], [3.849, 7.76, 21.108], [6.368, 0.689, 23.37], [3.642, 4.184, 23.173], [1.114, 4.186, 23.368], [4.895, 7.686, 24.758], [2.5, 5.939, 21.54], [7.484, 9.437, 23.664], [2.23, 2.437, 23.656], [7.774, 9.338, 21.493], [6.041, 2.437, 25.184], [7.766, 6.007, 21.39], [5.227, 4.212, 19.515], [4.969, 8.729, 14.733], [4.895, 0.685, 24.756], [10.148, 4.186, 24.762], [3.596, 0.627, 21.049], [3.132, 1.984, 17.58], [1.117, 7.686, 23.37], [6.369, 7.688, 23.373], [3.8, 4.072, 21.117], [4.895, 4.186, 24.757], [6.042, 5.936, 25.185], [2.785, 7.28, 19.286], [4.087, 3.681, 17.825], [7.573, 5.899, 13.813], [7.482, 2.438, 23.663], [3.6, 2.434, 25.126], [3.602, 5.938, 25.128], [0.795, 5.935, 25.182], [10.148, 7.686, 24.762], [7.686, 2.62, 21.504], [9.213, 7.688, 21.052], [3.644, 7.682, 23.171], [5.983, 6.313, 17.664], [7.827, 4.227, 19.313], [8.893, 4.185, 23.18], [7.483, 5.937, 23.665], [6.042, 9.439, 25.184], [6.403, 2.379, 19.804], [10.152, 2.482, 20.839], [6.779, 2.519, 16.005], [4.949, 0.574, 19.327], [10.277, 3.698, 14.875], [4.149, 1.414, 14.485], [5.004, 9.514, 21.328], [6.976, 9.558, 17.795], [3.452, 5.361, 17.259], [0.412, 6.199, 14.261], [7.473, 5.031, 12.244], [5.784, 0.761, 15.672], [1.848, 8.535, 13.874], [7.33, 8.139, 15.805], [0.781, 9.318, 19.095], [4.96, 6.108, 15.018], [3.321, 0.234, 17.839], [1.795, 9.583, 17.414], [7.656, 0.772, 19.716], [2.894, 7.575, 16.053], [9.898, 9.522, 17.918], [3.384, 5.025, 10.64], [4.056, 4.54, 14.054], [10.18, 8.647, 15.047], [5.087, 0.456, 13.066], [4.895, 3.245, 15.552], [8.492, 8.232, 17.49], [5.284, 7.79, 19.539], [4.511, 9.243, 17.329], [8.984, 4.525, 17.778], [8.391, 1.772, 15.235], [7.541, 4.33, 16.339], [1.201, 9.866, 15.516], [1.347, 5.837, 19.869], [3.594, 7.615, 14.466], [2.957, 0.64, 11.585], [9.63, 2.917, 17.216], [5.919, 9.484, 16.144]]}, "run_times": ["melt and quench of 2 cells with the learned potential PET-MAD, 64 runs (180 atoms): 2,502 to 6,397 s each on 4 vCPUs (AMD EPYC, Intel Xeon).", "r²SCAN relaxation, 127 runs (180 atoms): 124 to 801 s each on 16 vCPUs (AMD EPYC, Intel Xeon).", "HSE06 single point, 4 runs (180 atoms): 538 to 1,555 s each on 16 vCPUs (AMD EPYC, Intel Xeon)."]}